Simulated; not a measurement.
{"material": "amorphous Al₃O₃N", "defect": "Ti in place of Al", "method": "These results are calculated by density functional theory, in the hybrid HSE06 unless a key names another functional. The film is modelled by 6 periodic cells, with no surface, which were chosen from 12 for a low energy and a wide gap. First the learned potential PET-MAD-S 1.6 quenched them from the melt at about 60 K/ps, with springs to keep hot anions from pairing. r²SCAN then aged each by keeping whichever of over 100 local disturbances lowered it, and r²SCAN+rVV10 relaxed it to zero stress. Plain r²SCAN then relaxed its atoms once more. Each site is a random Al atom of a cell. The film only relaxes about the defect, and isn't melted or annealed with it, so an impurity that was there during growth may be bonded otherwise. Our plane-wave PAW DFT code relaxed each charge at fixed volume and spin, first in r²SCAN (500 eV) from distorted starts and from the neighbouring charges' structures, and then in HSE06 (450 eV) from the best of those, at the k-point (¼, ¼, ¼), with Γ too for the band edges. Spin–orbit coupling and zero-point motion are left out. Charged cells have Kumagai and Oba's correction, and vertical levels that of Gake et al., both in our own code, with the film's dielectric constants from perturbation theory in r²SCAN, at Γ in one to three of its cells.", "known_error": "In our tests, mostly on vacancies, H and main-group guests in oxides and nitrides, a site's thermodynamic level in HSE06 moved by 0.05 eV in VASP at the same structures (root mean square), by 0.2 in a cell four times as large, and by 0.2 with 60% more starts, which moved a mean of six sites by 0.1. Most hardly moved, and a few by 1 eV or more. Those starts moved HSE06's vertical levels by 0.4 eV, and formation energies in both HSE06 and r²SCAN by 0.2, apart from two sites in Si₃N₄. Where we compared them, HSE06's gaps of such cells lay from about 1.5 eV under measured ones (SiO₂ and AlN) to about 1 over (Nb₂O₅), so whether a level near an edge is in a real film's gap isn't settled.", "check_against_measurements": "We found no measured level of an identified defect in an amorphous nitride. In HSE06, eleven vertical levels in amorphous oxides were 0.9 eV from measured absorption, photoemission and detrapping energies (root mean square), which misses our bar of 0.6, though an absorption also has the attraction that these leave out. The error in a change was 1.2 eV, against 2.1 for predicting none. HSE06's thermodynamic levels in two silicate glasses failed against redox potentials in melts: under 80% of pairs were in order, and changes were worse than predicting none. A melt compensates each charge and these cells don't, and the errors follow the defect's charge, by about 1 eV for each unit.", "definitions": "A level is the Fermi level at which two relaxed charges are equal in energy, whatever barrier lies between them. A vertical level keeps the atoms of its first charge, and has no attraction between electron and hole. Each method's edges are its own highest filled and lowest empty levels of the same cell with nothing added. They can be tail states, and they and the film's own traps can lie on the miscoordinated atoms that a fast quench leaves. U is the level at which a charge gains an electron less that at which it loses one. It is given only at sites where every carrier is on or beside the defect, and the spin on the Ti changes in both steps with no bond between anions made or broken, so its mean needn't be the difference of the mean levels. A carrier counts as spread if under about half of it lies in a sphere of 15 atoms' volume. So small a cell can't hold a shallow, hydrogen-like state. A state with no unpaired electron is spin-restricted. Each method has its own state of each charge, which is the lowest that it found, except that one with a spread carrier has to be 0.7 eV lower to count, and one with a carrier trapped elsewhere 0.5 eV. Charges that weren't tried can be lower, as the film itself can trap further carriers. A bond is any contact within 0.45 Å of the covalent radii's sum that no third atom bridges at over 80°. Formation energies have the Fermi level at the method's own valence edge, and exchange atoms with ω-Ti and fcc Al. They leave out what the glass itself gained, where undoing the defect shows a gain. If the Ti held all the change, its formal valence would be the charge plus 3. An atom's spin or share is that in its Voronoi cell.", "charges_tried": ["+1", "0", "−1"], "site": "2 of 6", "place_angstrom": [6.55, 1.73, 5.51], "bonds_of_the_Al_that_was_there_in_r2scan": "O at 1.77, O at 1.80, N at 1.86, N at 1.92 Å", "the_host_cells_atoms_by_number_of_bonds_in_r2scan": {"Al": {"4": 33, "5": 14, "6": 1}, "N": {"4": 16}, "O": {"2": 1, "3": 46, "4": 1}}, "structure_before_relaxing_made_from_the_r2scan_host": {"lattice_angstrom": [[10.83, -0.021, -0.147], [-0.018, 10.621, 0.015], [-0.146, 0.015, 10.441]], "positions_angstrom": {"Al1": [10.69, 5.09, 6.1], "Al2": [5.33, 10.4, 3.78], "Al3": [3.83, 0.73, 1.38], "Al4": [0.95, 2.64, 6.53], "Al5": [10.08, 8.61, 6.7], "Al6": [8.13, 3.46, 7.27], "Al7": [7.91, 5.09, 4.01], "Al8": [6.47, 2.72, 2.48], "Al9": [2.58, 6.71, 5.22], "Al10": [0.28, -0.1, 8.35], "Al11": [0.52, 5.83, 0.44], "Al12": [1.4, 1.16, 0.45], "Al13": [2.4, 9.8, 6.02], "Al14": [5.52, 9.74, 6.76], "Al15": [6.26, 5.84, 8.37], "Al16": [10.57, 10.01, 4.4], "Al17": [7.61, 9.39, 5.25], "Al18": [5.13, 4.28, 5.08], "Al19": [6.81, 8.02, 2.64], "Al20": [9.78, 3.62, 1.84], "Al21": [5.9, 6.08, 0.78], "Al22": [2.0, 3.89, 9.03], "Al23": [5.61, 6.8, 5.37], "Al24": [7.56, 3.8, 10.16], "Al25": [9.07, 10.27, 0.11], "Al26": [9.34, 2.59, 4.32], "Al27": [3.84, 0.28, 8.81], "Al28": [3.45, 6.28, -0.08], "Al29": [4.07, 6.45, 3.14], "Al30": [4.03, 7.61, 7.81], "Al31": [8.48, 0.0, 2.88], "Al32": [1.47, 7.63, 7.89], "Al33": [8.14, 0.36, 7.85], "Al34": [9.42, 7.2, 4.07], "Al35": [9.36, 6.21, 8.26], "Al36": [2.45, 9.14, 3.05], "Al37": [1.61, 2.55, 3.37], "Al38": [6.6, 0.96, -0.03], "Al39": [2.16, 9.0, 0.1], "Al40": [8.26, 7.08, 0.03], "Al41": [3.68, 1.49, 5.9], "Al42": [1.11, 5.94, 3.24], "Al43": [5.14, 3.01, 8.13], "Al44": [5.31, 8.86, -0.07], "Al45": [10.78, 8.47, 1.59], "Al46": [10.2, 2.21, 9.25], "Al47": [3.98, 3.88, 2.24], "N48": [4.31, 5.56, 1.53], "N49": [4.08, 5.74, 4.91], "N50": [10.48, 0.5, 9.99], "N51": [4.77, 9.23, 8.45], "N52": [2.74, 0.24, 10.27], "N53": [6.61, 7.81, 0.82], "N54": [2.71, 8.03, 6.5], "N55": [2.49, 7.31, 3.38], "N56": [9.31, 8.7, 5.09], "N57": [7.06, 0.17, 6.4], "N58": [6.74, 4.03, 8.42], "N59": [4.36, 10.44, 5.41], "N60": [8.26, 3.55, 3.0], "N61": [5.06, 2.73, 6.18], "N62": [-0.16, 6.99, 7.38], "N63": [7.04, 9.61, 3.5], "O64": [1.22, 4.16, 7.43], "O65": [0.57, 9.86, 6.54], "O66": [10.7, 7.27, 2.91], "O67": [7.95, 6.73, 3.15], "O68": [5.43, 3.91, 3.37], "O69": [5.04, 6.16, 9.61], "O70": [2.9, 0.61, 7.28], "O71": [1.05, 7.47, 0.61], "O72": [1.55, 9.93, 4.37], "O73": [9.31, 0.78, 4.34], "O74": [8.66, 2.04, 8.21], "O75": [3.65, 3.57, 8.73], "O76": [5.44, 7.45, 3.58], "O77": [5.31, 1.39, 8.89], "O78": [1.87, 5.15, 10.28], "O79": [1.11, 5.73, 5.05], "O80": [7.54, -0.07, 9.43], "O81": [1.16, 2.73, -0.46], "O82": [10.95, 5.01, 1.82], "O83": [4.59, 2.29, 1.76], "O84": [6.26, 1.41, 3.76], "O85": [10.7, 2.56, 2.94], "O86": [9.31, 8.52, 0.47], "O87": [3.93, 10.11, 2.73], "O88": [5.23, 6.51, 7.14], "O89": [6.66, 5.3, 5.25], "O90": [7.48, 5.35, 0.52], "O91": [7.72, 6.85, 8.64], "O92": [2.14, 1.5, 2.04], "O93": [9.98, 9.72, 2.68], "O94": [10.52, 3.32, 5.43], "O95": [9.37, 5.64, 4.89], "O96": [2.41, 4.09, 3.03], "O97": [6.35, 8.34, 5.93], "O98": [9.41, 3.28, 0.08], "O99": [9.66, 6.06, 9.97], "O100": [9.35, 4.68, 7.42], "O101": [9.41, 9.77, 7.85], "O102": [1.44, 9.54, 1.67], "O103": [2.12, 2.13, 5.17], "O104": [2.76, 6.8, 8.72], "O105": [6.78, 2.63, 0.64], "O106": [5.39, 10.5, 0.67], "O107": [8.13, 0.56, 1.3], "O108": [7.92, 2.83, 5.64], "O109": [3.71, 8.1, 0.36], "O110": [0.3, 1.59, 7.77], "O111": [1.25, 9.09, 8.89], "Ti112": [6.55, 1.73, 5.51]}}, "gap_in_hse06_ev": 4.77, "gap_in_r2scan_ev": 3.84, "levels": [{"charges": "+1/0", "above_valence_edge_in_hse06_ev": 2.93, "below_conduction_edge_in_hse06_ev": 1.84, "above_valence_edge_in_r2scan_ev": 2.48}, {"charges": "0/−1", "above_valence_edge_in_hse06_ev": 4.5, "below_conduction_edge_in_hse06_ev": 0.27, "above_valence_edge_in_r2scan_ev": 3.8}], "vertical_levels": [{"from_charge": "+1", "to_charge": "0", "above_valence_edge_in_hse06_ev": 4.07, "below_conduction_edge_in_hse06_ev": 0.7}, {"from_charge": "0", "to_charge": "+1", "above_valence_edge_in_hse06_ev": 1.8, "below_conduction_edge_in_hse06_ev": 2.97}, {"from_charge": "0", "to_charge": "−1", "above_valence_edge_in_hse06_ev": 5.69, "below_conduction_edge_in_hse06_ev": -0.92, "notes_on_hse06": ["Here it lies within the conduction band."]}, {"from_charge": "−1", "to_charge": "0", "above_valence_edge_in_hse06_ev": 3.23, "below_conduction_edge_in_hse06_ev": 1.54}], "u_by_charge_in_hse06_ev": {"0": 1.57}, "states_in_hse06": [{"charge": "+1", "unpaired_electrons": 0, "lowest_of_the_charges_tried_at_fermi_levels": "below 2.93 eV", "formation_energy_in_r2scan_ev": -1.43, "correction_included_in_hse06_ev": 0.28, "bonds_of_the_added_Ti": "O at 1.88, O at 1.89, N at 1.93, N at 1.98, N at 2.16 Å", "unpaired_electrons_tried_in_either_method": [0], "starts": {"HSE06": 1, "r²SCAN": 8}, "largest_force_ev_per_angstrom": 0.014, "relaxed_positions_of_atoms_that_moved_over_0.15_angstrom": {"Al2": [5.42, 10.39, 3.65], "Al13": [2.17, 9.76, 6.13], "N59": [4.77, 10.76, 5.37], "O70": [2.93, 0.48, 7.18], "O84": [6.4, 1.39, 3.59], "Ti112": [6.39, 1.58, 5.47]}}, {"charge": "0", "unpaired_electrons": 1, "carriers": "on or beside the defect", "lowest_of_the_charges_tried_at_fermi_levels": "above 2.93 eV and below 4.50 eV", "formation_energy_in_r2scan_ev": 1.05, "bonds_of_the_added_Ti": "N at 1.96, O at 1.99, O at 2.00, N at 2.08, N at 2.31 Å", "atoms_with_most_spin": [{"atom": "Ti112", "spin": 0.87}], "unpaired_electrons_tried_in_either_method": [1], "starts": {"HSE06": 1, "r²SCAN": 10}, "largest_force_ev_per_angstrom": 0.028, "relaxed_positions_of_atoms_that_moved_over_0.15_angstrom": {"Al13": [2.24, 9.79, 6.1], "N57": [7.2, 0.05, 6.47], "N59": [4.66, 10.67, 5.38], "N61": [4.94, 2.82, 6.21], "O84": [6.38, 1.37, 3.51], "Ti112": [6.42, 1.56, 5.5]}}, {"charge": "−1", "unpaired_electrons": 2, "carriers": "on or beside the defect", "lowest_of_the_charges_tried_at_fermi_levels": "above 4.50 eV", "formation_energy_in_r2scan_ev": 4.85, "correction_included_in_hse06_ev": 0.13, "bonds_of_the_added_Ti": "N at 2.08, O at 2.10, O at 2.12, N at 2.15, N at 2.52 Å", "atoms_with_most_spin": [{"atom": "Ti112", "spin": 1.62}], "unpaired_electrons_tried_in_either_method": [0, 2], "starts": {"HSE06": 1, "r²SCAN": 11}, "largest_force_ev_per_angstrom": 0.016, "relaxed_positions_of_atoms_that_moved_over_0.15_angstrom": {"Al16": [10.44, 10.03, 4.24], "Al31": [8.24, 0.15, 2.9], "Al42": [1.03, 6.07, 3.25], "N57": [7.16, 0.04, 6.47], "N59": [4.51, 10.57, 5.38], "N61": [4.85, 2.88, 6.3], "O68": [5.44, 3.77, 3.44], "O75": [3.68, 3.67, 8.93], "O84": [6.56, 1.25, 3.35], "O93": [9.84, 9.81, 2.58], "O108": [7.97, 3.01, 5.55], "Ti112": [6.38, 1.65, 5.42]}}]}